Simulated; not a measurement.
{"formula": "MgTi3V5O16", "space_group": "P1", "property": "electric field gradients and quadrupole couplings", "method": {"name": "r²SCAN+U (U = 1.4 eV on Ti and 1 eV on V)", "program": "dft", "known_error": "In our tests on 74 crystals, none a known magnet or with a U, 83 quadrupole couplings lay typically 10% from the measured ones, but small ones can be far off, and in four salts with nearly degenerate d orbitals Fe's Mössbauer splittings were mostly 1.6 to 3 times too large."}, "notes": ["The gradients are for atoms at rest. Vzz is the tensor's principal value of largest size. A coupling is the size of eQVzz/h, for the isotope's tabulated quadrupole moment Q (Stone, IAEA, INDC(NDS)-0833, 2021). A site's number counts its element's sites in the structure's order.", "The gradients are those of the magnetic state, whose order, uneven filling of the orbitals or slight distortion can give a site a gradient or an asymmetry that the structure's symmetry forbids. Where it makes a site's atoms differ, the largest is given. An NQR line leaves out the hyperfine field of that order, which would split it.", "The remaining notes are on the crystal's structure and ground state.", "In our tests on oxides, the gap in r²SCAN with a U missed measured ones by 0.5 eV on average, and was about as often too wide as too narrow.", "r²SCAN+U can choose the wrong magnetic order, or give one to a crystal that really has none."], "caution": "Some of these results are doubtful; see the notes after them.", "values": {"sites": {"Mg": {"Vzz_1e21_V_per_m2": 1.26, "asymmetry": 0.2, "isotope": "25Mg", "quadrupole_coupling_size_MHz": 6.07, "highest_NQR_line_MHz": 1.81}, "Ti1": {"Vzz_1e21_V_per_m2": -8.52, "asymmetry": 0.52, "isotope": "49Ti", "quadrupole_coupling_size_MHz": 50.9, "highest_NQR_line_MHz": 10.6}, "Ti2": {"Vzz_1e21_V_per_m2": -3.64, "asymmetry": 0.44, "isotope": "49Ti", "quadrupole_coupling_size_MHz": 21.7, "highest_NQR_line_MHz": 4.56}, "Ti3": {"Vzz_1e21_V_per_m2": 4.12, "asymmetry": 0.55, "isotope": "49Ti", "quadrupole_coupling_size_MHz": 24.6, "highest_NQR_line_MHz": 5.11}, "V1": {"Vzz_1e21_V_per_m2": 4.72, "asymmetry": 0.54, "Vzz_axis": "at 14° to its shortest bond (to O)", "isotope": "51V", "quadrupole_coupling_size_MHz": 5.93, "highest_NQR_line_MHz": 1.23}, "V2": {"Vzz_1e21_V_per_m2": -7.75, "asymmetry": 0.51, "Vzz_axis": "at 70° to its shortest bond (to O)", "isotope": "51V", "quadrupole_coupling_size_MHz": 9.75, "highest_NQR_line_MHz": 2.03}, "V3": {"Vzz_1e21_V_per_m2": 3.91, "asymmetry": 0.39, "Vzz_axis": "towards a neighbouring O", "isotope": "51V", "quadrupole_coupling_size_MHz": 4.92, "highest_NQR_line_MHz": 1.04}, "V4": {"Vzz_1e21_V_per_m2": -7.13, "asymmetry": 0.22, "Vzz_axis": "towards a neighbouring O", "isotope": "51V", "quadrupole_coupling_size_MHz": 8.97, "highest_NQR_line_MHz": 1.91}, "V5": {"Vzz_1e21_V_per_m2": 1.82, "asymmetry": 0.89, "Vzz_axis": "at 31° to its shortest bond (to O)", "isotope": "51V", "quadrupole_coupling_size_MHz": 2.29, "highest_NQR_line_MHz": 0.448}, "O1": {"Vzz_1e21_V_per_m2": -2.72, "asymmetry": 0.85, "isotope": "17O", "quadrupole_coupling_size_MHz": 1.68, "highest_NQR_line_MHz": 0.456}, "O2": {"Vzz_1e21_V_per_m2": -2.01, "asymmetry": 0.33, "isotope": "17O", "quadrupole_coupling_size_MHz": 1.24, "highest_NQR_line_MHz": 0.366}, "O3": {"Vzz_1e21_V_per_m2": 2.62, "asymmetry": 0.59, "isotope": "17O", "quadrupole_coupling_size_MHz": 1.62, "highest_NQR_line_MHz": 0.46}, "O4": {"Vzz_1e21_V_per_m2": -1.73, "asymmetry": 0.56, "isotope": "17O", "quadrupole_coupling_size_MHz": 1.07, "highest_NQR_line_MHz": 0.304}, "O5": {"Vzz_1e21_V_per_m2": -2.06, "asymmetry": 0.15, "isotope": "17O", "quadrupole_coupling_size_MHz": 1.28, "highest_NQR_line_MHz": 0.381}, "O6": {"Vzz_1e21_V_per_m2": -2.98, "asymmetry": 0.54, "isotope": "17O", "quadrupole_coupling_size_MHz": 1.85, "highest_NQR_line_MHz": 0.527}, "O7": {"Vzz_1e21_V_per_m2": -1.78, "asymmetry": 0.06, "isotope": "17O", "quadrupole_coupling_size_MHz": 1.1, "highest_NQR_line_MHz": 0.33}, "O8": {"Vzz_1e21_V_per_m2": 1.78, "asymmetry": 0.63, "isotope": "17O", "quadrupole_coupling_size_MHz": 1.1, "highest_NQR_line_MHz": 0.309}, "O9": {"Vzz_1e21_V_per_m2": 3.71, "asymmetry": 0.64, "isotope": "17O", "quadrupole_coupling_size_MHz": 2.3, "highest_NQR_line_MHz": 0.645}, "O10": {"Vzz_1e21_V_per_m2": -2.06, "asymmetry": 0.58, "isotope": "17O", "quadrupole_coupling_size_MHz": 1.27, "highest_NQR_line_MHz": 0.361}, "O11": {"Vzz_1e21_V_per_m2": -2.8, "asymmetry": 0.1, "isotope": "17O", "quadrupole_coupling_size_MHz": 1.73, "highest_NQR_line_MHz": 0.518}, "O12": {"Vzz_1e21_V_per_m2": -1.89, "asymmetry": 0.5, "isotope": "17O", "quadrupole_coupling_size_MHz": 1.17, "highest_NQR_line_MHz": 0.337}, "O13": {"Vzz_1e21_V_per_m2": 1.66, "asymmetry": 0.5, "isotope": "17O", "quadrupole_coupling_size_MHz": 1.03, "highest_NQR_line_MHz": 0.294}, "O14": {"Vzz_1e21_V_per_m2": -2.61, "asymmetry": 0.32, "isotope": "17O", "quadrupole_coupling_size_MHz": 1.62, "highest_NQR_line_MHz": 0.476}, "O15": {"Vzz_1e21_V_per_m2": -3.29, "asymmetry": 0.28, "isotope": "17O", "quadrupole_coupling_size_MHz": 2.03, "highest_NQR_line_MHz": 0.601}, "O16": {"Vzz_1e21_V_per_m2": 3.34, "asymmetry": 0.6, "isotope": "17O", "quadrupole_coupling_size_MHz": 2.07, "highest_NQR_line_MHz": 0.585}}}, "structure": {"cell": {"a": 5.813, "b": 5.831, "c": 9.103, "alpha": 87.28, "beta": 86.78, "gamma": 61.32}, "sites": [["Mg", "1a", 0.002, -0.0009, -0.0014], ["Ti", "1a", 0.0241, 0.0286, 0.6836], ["Ti", "1a", 0.3781, 0.8358, 0.2385], ["Ti", "1a", 0.8442, 0.3388, 0.255], ["V", "1a", 0.035, 0.5224, 0.7454], ["V", "1a", 0.342, 0.3464, 0.2359], ["V", "1a", 0.518, 0.0344, 0.7467], ["V", "1a", 0.5283, 0.5228, 0.9612], ["V", "1a", 0.8347, 0.8321, 0.4594], ["O", "1a", 0.0062, 0.0002, 0.355], ["O", "1a", 0.1468, 0.7058, 0.6006], ["O", "1a", 0.1695, 0.1639, 0.1295], ["O", "1a", 0.208, 0.2092, 0.6268], ["O", "1a", 0.2289, 0.6647, 0.1026], ["O", "1a", 0.3468, 0.8772, 0.842], ["O", "1a", 0.3617, 0.3692, 0.8389], ["O", "1a", 0.5071, 0.5141, 0.3482], ["O", "1a", 0.5228, 0.0039, 0.3443], ["O", "1a", 0.6676, 0.6601, 0.1091], ["O", "1a", 0.674, 0.2218, 0.11], ["O", "1a", 0.7058, 0.1481, 0.6008], ["O", "1a", 0.7135, 0.7173, 0.6147], ["O", "1a", 0.8682, 0.873, 0.8391], ["O", "1a", 0.8679, 0.3514, 0.8413], ["O", "1a", 0.9968, 0.5205, 0.3441]], "relaxed_in": "r²SCAN+U (U = 1.4 eV on Ti and 1 eV on V)", "starting_structure": "a calculated one from the Alexandria database"}, "ground_state": {"method": "r²SCAN+U", "program": "dft", "energy_above_hull_meV_per_atom": 106, "magnetic_order": "ferromagnetic"}, "notes_on_the_results": {"notes": ["By Löwdin's projections, V1's d orbitals hold 3.16 electrons, and dxy + dx²−y² − (dxz + dyz)/2 − dz² is +0.51, with z along the axis of Vzz; V2's d orbitals hold 3.26 electrons, and dxy + dx²−y² − (dxz + dyz)/2 − dz² is −0.57, with z along the axis of Vzz; V4's d orbitals hold 3.25 electrons, and dxy + dx²−y² − (dxz + dyz)/2 − dz² is −0.64, with z along the axis of Vzz. These counts move charge from anions to cations, so they compare only between sites with like neighbours, and to about 0.03 electron. A positive imbalance makes Vzz more positive, but uneven p orbitals, which aren't counted, often outweigh it.", "Where the asymmetry is near 1, Vzz's sign and axis say little.", "The remaining notes are on the crystal's structure and ground state.", "The electrons with a U may settle in several states, and this is the lowest that a search found in this cell."]}, "run_times": {"this_property": ["r²SCAN+U single point with electric field gradients (25 atoms, 168 k-points, spin-polarised): 5.2 min on 16 vCPUs (Intel Xeon).", "r²SCAN+U single point (25 atoms, 168 k-points, spin-polarised): 11 min on 16 vCPUs (Intel Xeon).", "Together these used 4.2 vCPU-hours."]}}